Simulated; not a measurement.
{"formula": "U3Si", "space_group": "I4/mcm", "property": "relaxed structure and ground state", "method": {"name": "LAK", "program": "VASP 6.6.1", "in_general": "The crystal is relaxed with density functional theory in VASP, a plane-wave PAW code, using LAK, a meta-GGA functional, with spin. DFT starts from a learned potential's guess (PET-MAD or PET-OMat) where that lies near the starting structure, and from the starting structure too where the guess goes far. A few collinear magnetic orders are tried wherever a moment survives, and the relaxation keeps the starting symmetry unless such an order lowers it. All this is at 0 K, for perfectly ordered crystals, without zero-point energy, spin–orbit coupling, a Hubbard U or long-range dispersion forces. VASP gives the energies, forces and stresses, and our own optimiser moves the atoms and the cell, with the stress corrected for the finite cutoff.", "caveats": ["The moments on uranium are the spins alone, without the orbital moment, which opposes the spin and is usually as large or larger. The real moments on uranium, and their order, may be quite different, and in many such metals they vanish.", "Spin–orbit coupling, which is left out, splits the 5f bands of uranium, and DFT can miss strong correlation in them, so the real states at the Fermi level may be quite different."]}, "notes": ["The moments on uranium are the spins alone, without the orbital moment, which opposes the spin and is usually as large or larger. The real moments on uranium, and their order, may be quite different, and in many such metals they vanish.", "Uranium has no stable isotope, so this crystal is radioactive."], "values": {"volume_Å3_per_atom": 21.57, "density_g_per_cm3": 14.29, "formation_energy_eV_per_atom": -0.266, "band_gap_eV": 0.0, "magnetic_order": "antiferromagnetic", "net_spin_moment_μB_per_formula_unit": 0.0, "largest_atomic_spin_moment_μB": 2.13}, "structure": {"cell": {"a": 6.287, "c": 8.731}, "sites": [["U", "4b", 0, 0.5, 0.25], ["U", "8h", 0.2101, 0.7101, 0], ["Si", "4a", 0, 0, 0.25]], "relaxed_in": "LAK", "starting_structure": "a measured one from the Crystallography Open Database", "before_relaxation": {"space_group": "I4/mcm", "cell": {"a": 6.033, "c": 8.69}, "sites": [["U", "4b", 0, 0.5, 0.25], ["U", "8h", 0.226, 0.726, 0], ["Si", "4a", 0, 0, 0.25]]}}, "measured": ["Measured at an unlisted temperature: a = 6.033 Å and c = 8.690 Å (Kimmel and Nadiv, Acta Crystallographica B 31, 1351, 1975; COD 2106537). The relaxed volume is 9.1% larger. In the measured cell, the relaxed fractional coordinates put every atom within 0.14 Å of its measured place."], "notes_on_the_results": {"notes": ["Relaxed U₃Si: space group I4/mcm, 8 atoms in the primitive cell, 21.57 Å³ per atom, 14.29 g/cm³", "Neighbours: U1 has 8 U (4 at 2.87 and 4 at 3.38 Å) and 4 Si at 3.14 Å [cuboctahedron]. U2 has 9 U at 2.87 to 3.74 Å and 4 Si at 3.14 Å. Si has 12 U at 3.14 Å [cuboctahedron].", "Formation energy: −0.266 eV per atom, from distorted γ-U (space group Fmmm, antiferromagnetic in LAK, unlike the real metal; LAK puts this form 40 meV per atom lower than α-U) and Si (space group Fd-3m).", "Magnetism: antiferromagnetic, with no net moment. Spins are parallel out to 2.87 Å, and opposed in all of the U2–U2 pairs at 3.18 Å and in all of the U1–U2 pairs at 3.38 Å. The moments within atomic spheres, whose radii are about 0.4 of each atom's shortest bond and so grow with it, are U1 ±2.13, U2 ±1.95 μB.", "This is the lowest state found from 20 collinear starts (one more did not converge). On one structure close to the final one, rougher runs with fewer k-points give the states these energies in meV per U, by the share of pairs that are opposed: this order (none of U1–U2 at 2.87 Å and all of U2–U2 at 3.18 Å), −91; half of U1–U2 at 2.87 Å and half of U2–U2 at 3.18 Å, −12.4; parallel, 0. With each relaxed and with the full k-points, this state lies 13.8 meV per U below parallel spins. The list leaves out further states, from +9.5 up.", "Band gap (LAK): none, so it is a metal. The density of states at the Fermi level, averaged over about 0.1 eV, is 1.29 per eV per atom. Spin–orbit coupling, which is left out, splits the 5f bands of uranium, and DFT can miss strong correlation in them, so the real states at the Fermi level may be quite different."]}, "run_times": {"this_calculation": ["VASP, LAK single point, 26 runs (light settings): from 3.3 min (8 atoms, 144 k-points) to 61 min (16 atoms, 72 k-points, spin-polarised) on 4 vCPUs (AMD EPYC), summing to 8.2 h.", "VASP, LAK single point, 9 runs (spin-polarised): from 5.2 min (8 atoms, 7×7×7 k-mesh) to 55 min (16 atoms, 64 k-points, light settings) on 16 vCPUs, summing to 3.6 h.", "The learned potential PET-OMat, finite-difference Hessian to precondition DFT's relaxation, 15 runs: from 7 s to 17 s (both of those: 8 atoms) on 4 vCPUs, summing to 2.8 min.", "VASP, LAK relaxation, 11 runs (spin-polarised): from 12 min (8 atoms, 5×5×5 k-mesh, 4 steps) to 1.7 h (8 atoms, 5×5×5 k-mesh, 11 steps) on 16 vCPUs (AMD EPYC), summing to 7.1 h.", "VASP, LAK relaxation, 4 runs (16 atoms, spin-polarised): from 22 min (75 k-points, 3 steps) to 5.1 h (64 k-points, 12 steps) on 32 vCPUs (AMD EPYC), summing to 7.6 h.", "VASP, LAK single point, unfinished (16 atoms, 64 k-points, spin-polarised, light settings): 6.0 h on 4 vCPUs (AMD EPYC).", "VASP, LAK single point with band energies (16 atoms, 150 k-points, bands at 58 k-points, spin-polarised): 32 min on 16 vCPUs (Intel Xeon).", "Together these used 481 vCPU-hours."]}}